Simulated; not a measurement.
{"formula": "Hf2Zn3Ga", "space_group": "Fmmm", "property": "optical response and colour of a metal", "method": {"name": "r²SCAN", "program": "dft", "known_error": "In our tests on 21 metals, its reflectance near 633 nm missed the measured one by 4 percentage points in the median, but by 19 to 28 in copper, TiN and AuAl₂, and in an earlier test by 38 in VN."}, "notes": ["The spectrum is that of independent particles, without local fields or spin–orbit coupling. The free electrons' damping isn't calculated, but taken as 0.1 eV. The transitions between bands are smeared by 0.1 eV, and their lifetimes, which would smooth peaks and dips, are left out.", "A reflectance is a flat surface's at normal incidence, and the colour is that of its mirror reflection in daylight. They and ε are means over polarisations. The film is free-standing and has that mean ε, and the sunlight is AM1.5G. The sphere is far smaller than the wavelength, and a value for a range is a mean over photon energy. The dip is the lowest clear local minimum from 390 to 750 nm, and its place is only rough.", "The lowest plasmon is taken as the first energy at which ε₁ rises through zero with an ε₂ under 2, or under 5 if that zero is sharp. The strongest peak of energy loss can lie far higher. Over 8 eV ε₁ often grazes zero, so the plasmon can be many eV wide, and another zero could have counted. Its energy hasn't been tested against measurement."], "structure": {"cell": {"a": 6.316, "b": 8.518, "c": 14.743}, "sites": [["Hf", "8f", 0.25, 0.25, 0.25], ["Hf", "8g", 0.2484, 0, 0], ["Zn", "8i", 0, 0, 0.1657], ["Zn", "16m", 0, 0.2487, 0.0827], ["Ga", "8i", 0, 0, 0.3337]], "relaxed_in": "r²SCAN", "starting_structure": "a calculated one from the Alexandria database"}, "values": {"unscreened_plasma_energy_of_free_electrons_eV": 3.86, "least_unscreened_plasma_energy_over_polarisations_eV": 3.61, "polarisation_of_plasmon_and_onset": "along a", "lowest_plasmon_eV": 15.93, "interband_onset_eV": null, "reflectance_percent": {"450 nm": 42, "550 nm": 48, "633 nm": 49, "650 nm": 49}, "permittivity_at_633_nm": {"ε1": 3.8, "ε2": 17}, "dip_in_reflectance": {"wavelength_nm": 410, "reflectance_percent": 40}, "interband_ε2": {"0.5 eV": 35, "0.75 eV": 26, "1 eV": 21, "1.25 eV": 23, "1.5 eV": 22, "2 eV": 17, "3 eV": 12, "5 eV": 13}, "colour_CIELAB": {"L*": 74, "a*": -1, "b*": 6, "C*": 6}, "sunlight_absorbed_by_an_opaque_piece_percent": 49, "daylight_through_a_10_nm_film_percent": 28, "width_of_hyperbolic_range_eV": 0.0, "absorption_of_a_small_sphere_in_water_um2_per_um3": {"400 to 700 nm": 14, "700 to 1350 nm": 5.7}, "mean_interband_ε2_from_800_to_2500_nm": 24}, "ground_state": {"method": "r²SCAN", "program": "dft", "energy_above_hull_meV_per_atom": 0, "magnetic_order": "none"}, "notes_on_the_results": {"notes": ["The free electrons' plasma energy is 3.86 eV (4.2 along a, 3.6 along b and 3.7 along c). The plasmon is given for light polarised along a, where the crystal conducts best. That polarisation's ε₁ first rises through zero at 1.30 eV, but with an ε₂ of 22 that is too damped to count as a plasmon. The lowest zero that is sharp, or has little loss, is the plasmon at 15.93 eV.", "Up to 8 eV, the mean ε₂ of the transitions between bands has a local peak of 16 at 4.4 eV. For light polarised along a, the ε₂ of the transitions between bands is already over 1 at 0.3 eV, the lowest energy that is looked at, so no onset is given. A clear window, in which it stays under 1 just above the plasmon, is looked for only where the plasmon lies under 5 eV.", "At 633 nm, by axis, ε is −2.5 + 18i along a, 7.0 + 16i along b and 6.9 + 17i along c. Depending on the polarisation, it reflects 55% along a, 46% along b and 46% along c, a contrast of 9 points.", "The absorption of a small sphere of it in water has no strong, clear peak between 0.5 and 5 eV, but rises to 40 μm² per μm³ by 5 eV. The sphere's plasmon needs ε₁ near −3.5 and a small ε₂.", "From 1.59 eV to 2.55 eV, ε₁ is negative for one polarisation and positive for another, and that is the widest of several such stretches. But to count as hyperbolic it has to be larger in size than ε₂ in both, and no such range is 0.05 eV wide. Within that stretch it comes nearest at 2.20 eV, where ε is −2.7 + 15i along a, 6.2 + 16i along b and 5.7 + 16i along c."]}, "run_times": {"this_property": ["r²SCAN single point with independent-particle optics (12 atoms, 300 k-points, 150-point k-mesh for the optics, 182 bands, k·p interpolation between the k-points): 3.0 min on 4 vCPUs (AMD EPYC)."]}}